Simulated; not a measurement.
{"film": "amorphous InGaZnO₄ of low density (5.53 g/cm³)", "defect": "one H in an oxygen vacancy", "method": "Plane-wave PAW DFT in VASP 6.6.1, with the potentials In_d, Ga_d_GW, Zn, O and H, at 450 eV, in a periodic amorphous cell of about 72 metal atoms, made self-consistent at the one k-point (¼, ¼, ¼). Each run begins with a rough one in PBEsol, which in a charged cell gives a BRMIX warning, as it starts from neutral atoms. Every run is a single point at a structure that r²SCAN relaxed in our DFT code, in a cell that a learned potential had quenched. A defect's structure is a minimum from a search about one site. It needn't be the lowest there, nor its charge the stable one. The cell has one defect for about 100 O, and a uniform background cancels any charge. Its O are matched to the perfect film's by the least movement, which also names any vacant site, and a distance from the defect is from the nearest of that site and its H. r²SCAN and LAK are meta-GGAs, and HSE06 is a screened hybrid. A shift is a core electron's binding energy, as XPS sees it, less its element's mean in the perfect cell. An initial-state shift has no hole, and is that of the depth of r²SCAN's 1s level, for the metals too. A shift with the hole comes from the cost in total energy of taking an electron from one atom's O 1s, In 3d, Ga 2p or Zn 2p shell and out of the cell, while the valence electrons relax, without spin, and the atoms and the other core electrons are held. That cost less the 1s level's depth is set against its mean over eight O, or two atoms of that metal, drawn at random from the perfect cell, and the difference is added to the initial-state shift. A defect's cell is aligned with the perfect one on the levels of the half of the atoms that lie furthest from the defect. The atoms described are any hydroxyl's O, the nearest metal to any H on metal and, where electrons are trapped, the nearby metal or pair of metals whose spheres gain most s electrons in r²SCAN. Beside an H, those must also match the metals that hold the electrons in our DFT code. If that leaves no O or no metal, the most changed one is added, which is that within 4 Å whose 1s level the defect moves most, up or down. In, Ga and Zn count as bonded to O within 2.65, 2.35 and 2.5 Å, and to H within 2.45, 2.2 and 2.25, and H to O within 1.3.", "film's_making": "The film is modelled by 8 cubic, periodic and stoichiometric cells of 168 atoms, with no surface and no hydrogen of their own. A learned potential cooled each from a melt, at 10 K/ps from 1,900 to 700 K, in a swollen box that it then released, which left it less dense, with wider voids. r²SCAN relaxed the cells to zero pressure, though a cube keeps a shear stress of about 1 GPa, and aged them: it put a vacancy (neutral, and +2) or a proton at each O, or a hydride beside each metal atom, relaxed, undid that and relaxed again, and kept any form that was over 0.04 eV lower with no O–O or metal–metal bond. A wider search can still find lower ones. A sputtered or ALD film isn't made so, and its structure may differ.", "known_errors": "An initial-state shift can have the wrong sign beside a defect: in our first 450 or so defects, r²SCAN's hole added 0.4 to 1.0 eV at a hydroxyl, and took 0.3 to 1.0 eV from a metal with trapped electrons, 0.2 ± 0.1 from a hydride's metal and 0.1 ± 0.2 from an O beside a vacancy. Beside a charged defect that was alone, with no free carriers, the shifts would be roughly 0.2 eV higher for each positive charge and lower for each negative one, which can be 100% of them, and that isn't added. The few drawn atoms leave the zero of the shifts with a hole unsure by about 0.04 eV, or 8% of a shift of 0.5 eV. In five defects' cells, a cutoff of 600 eV or four k-points moved r²SCAN's shifts by at most 0.01 eV, or 2% of their mean size. Between gases, such shifts were within about 5% of those of PySCF with all electrons, though each metal had only two or three gases. No larger cell was tried, and no second code has repeated a film.", "lab_check": "Against hydroxyls' measured O 1s shifts in eight crystalline hydroxides and oxyhydroxides, r²SCAN's were 14% (0.16 eV) off on average, mostly too small, which passes our bar of 25%. LAK's and HSE06's were 12% off. In amorphous InGaZnO₄, ZnGa₂O₄ and ZnAl₂O₄, seven separations of O 1s from a metal's line, less the same in that metal's own oxide, were 92% (0.23 eV) off in r²SCAN, which misses that bar, though the sources themselves scatter by 0.1 to 0.3 eV. The shifts of metal–metal bonds in GaSe and InSe had the right sign and were 33% too small, but are too few for a test. No shift at a vacancy or a hydride was checked.", "series": "XPS shifts: single H atoms in oxygen vacancies in amorphous InGaZnO₄ of low density (5.53 g/cm³)", "cell": {"name": "cell 1, site 110", "atoms_with_no_defect": "In24 Ga24 Zn24 O96", "side_Å": 13.11, "film's_density_g/cm³": 5.53}, "charge": "−1", "hydrogen_is": "H on metal", "metals_about_the_vacant_site_in_the_perfect_film": "GaZn2", "atoms_within_4_Å_of_the_defect_or_described_below,_by_their_numbers_in_this_cell,_xyz_in_Å": "the vacant site: 0.01 -0.21 0.08; H 167: 0.00 0.00 0.00; Ga 46: 0.03 -0.05 -1.55; Zn 53: -1.51 -1.83 0.90; O 159: 0.35 -2.29 1.32; O 143: -2.54 -0.53 -0.11; O 132: 1.69 0.74 -1.92; Zn 70: 2.38 -0.10 1.63; O 129: -1.15 1.04 -2.47; O 97: -0.09 -1.73 -2.40; Zn 56: 2.53 1.81 -0.64; O 107: 0.63 2.05 2.51; Ga 33: 0.15 -1.70 3.05; Zn 48: -3.01 0.65 1.35; O 90: -1.62 -1.20 2.87; Zn 49: -2.86 1.04 -1.56; O 112: 1.51 -0.51 3.27; O 155: -2.03 -3.16 -0.44; Zn 52: -0.31 -3.49 -1.45; O 88: 2.99 1.72 1.29; O 89: -2.98 2.21 -0.04; In 10: 4.01 -1.21 -0.07", "about_this_form": ["A wider search in r²SCAN has since found a lower form at this site and charge.", "Its H is bonded as at charge +1, and metals nearby trap the two further electrons. Except in Ga-rich films with no In, such forms nearly always lie over their site's form at +1 in HSE06, even with the Fermi level at the conduction edge."], "atoms": [{"line": "O 1s of atom 107", "is": "the most changed O within 4 Å", "neighbours_(and_how_many_O_each_metal_has)": "Ga at 1.83 Å (4 O), Zn at 1.91 Å (4 O), In at 2.13 Å (5 O)", "from_the_defect_Å": 3.3, "in_the_perfect_film": "Ga at 1.85 Å (4 O), Zn at 2.02 Å (4 O), Zn at 2.06 Å (5 O), In at 2.28 Å (6 O)", "moved_from_there_Å": 0.29, "initial-state_shift_in_r²SCAN_eV": -0.71, "of_which_the_change_from_the_perfect_film_eV": -1.22, "shift_with_the_hole_eV": {"r²SCAN": -0.51, "LAK": -0.54, "HSE06": -0.54}}, {"line": "Ga 2p of atom 46", "is": "the nearest metal to an H on metal", "neighbours": "O at 1.85, 1.88 and 1.88 Å; H at 1.55 Å; nearest metal Zn at 3.09 Å", "from_the_defect_Å": 1.55, "in_the_perfect_film": "O at 1.80, 1.83, 1.84 and 1.88 Å; nearest metal Ga at 3.00 Å", "moved_from_there_Å": 0.23, "initial-state_shift_in_r²SCAN_eV": 0.22, "of_which_the_change_from_the_perfect_film_eV": 0.21, "shift_with_the_hole_eV": {"r²SCAN": 0.13, "LAK": 0.16, "HSE06": 0.13}}, {"line": "In 3d of atom 10", "is": "a metal with a share of the trapped electrons", "neighbours": "O at 2.14, 2.21, 2.30 and 2.42 Å; nearest metal Zn at 2.61 Å", "from_the_defect_Å": 4.13, "in_the_perfect_film": "O at 2.05, 2.14, 2.18, 2.19 and 2.22 Å; nearest metal Ga at 2.98 Å", "moved_from_there_Å": 0.37, "s_electrons_gained_in_r²SCAN": 0.17, "initial-state_shift_in_r²SCAN_eV": 0.47, "of_which_the_change_from_the_perfect_film_eV": -0.42, "shift_with_the_hole_eV": {"r²SCAN": 0.02, "LAK": 0.05, "HSE06": -0.01}}, {"line": "Zn 2p of atom 70", "is": "a metal with a share of the trapped electrons", "neighbours": "O at 1.90 and 1.94 Å; nearest metal In at 2.61 Å", "from_the_defect_Å": 2.83, "in_the_perfect_film": "O at 1.87, 1.99, 2.02 and 2.02 Å; nearest metal Zn at 2.86 Å", "moved_from_there_Å": 1.24, "s_electrons_gained_in_r²SCAN": 0.1, "initial-state_shift_in_r²SCAN_eV": 1.11, "of_which_the_change_from_the_perfect_film_eV": 0.83, "shift_with_the_hole_eV": {"r²SCAN": 0.43, "LAK": 0.39, "HSE06": 0.44}}], "other_atoms_within_4_Å": {"columns": "the atom (and its neighbours), its distance from the defect in Å, its initial-state shift in r²SCAN, and the change in that from the perfect film, in eV", "rows": ["Zn 53 (4 O) 2.37 0.10 0.30", "O 159 (InGaZn) 2.44 -0.14 -0.10", "O 143 (InZn3) 2.58 -0.20 0.20", "O 132 (Ga2Zn) 2.67 0.41 0.01", "O 129 (Ga2Zn) 2.91 0.32 -0.05", "O 97 (Ga2Zn) 2.91 0.41 -0.02", "Zn 56 (4 O) 3.18 0.37 -0.03", "Ga 33 (4 O) 3.33 0.01 -0.08", "Zn 48 (4 O) 3.36 0.36 0.41", "O 90 (InGaZn) 3.37 0.12 0.25", "Zn 49 (4 O) 3.42 0.03 0.24", "O 112 (InGaZn, was InGa2Zn) 3.53 -0.01 -0.40", "O 155 (In2Zn2) 3.62 0.05 0.14", "Zn 52 (4 O) 3.63 0.17 -0.17", "O 88 (InGaZn2, was InZn3) 3.68 -0.09 -0.86", "O 89 (GaZn3, was GaZn2) 3.71 0.14 0.49"]}, "initial-state_shifts_in_r²SCAN_of_the_cell's_95_O": {"mean_change_from_the_perfect_film_of_the_11_within_4_Å_eV": -0.14, "greatest_eV": {"here": 1.13, "at_the_same_sites_in_the_perfect_film": 1.17}, "number_over_+0.8_eV": {"here": 1, "at_the_same_sites_in_the_perfect_film": 2}}, "rough_addition_to_the_shifts_beside_the_defect_if_it_were_alone,_with_no_background_or_free_carriers,_as_a_point_charge_in_the_film's_calculated_static_permittivity_eV": -0.24, "mean_seconds_for_one_hole_on_16_vCPUs,_with_the_last_two_starting_from_r²SCAN's_orbitals": {"the start in PBEsol": 245, "r²SCAN": 380, "LAK": 433, "HSE06": 2291}, "run_times": ["r²SCAN ground state, with core levels and field gradients, in VASP, 2 runs (168 atoms): 749 to 1,008 s each on 16 vCPUs (AMD EPYC, Intel Xeon).", "single points with a core hole in r²SCAN, then LAK, then HSE06, in VASP, 4 runs (168 atoms): 2,611 to 3,820 s each on 16 vCPUs (AMD EPYC, Intel Xeon).", "LAK ground state, with core levels and field gradients, in VASP (168 atoms): 982 s on 16 vCPUs (Intel Xeon).", "HSE06 ground state, with core levels and field gradients, in VASP (168 atoms): 2,955 s on 16 vCPUs (AMD EPYC)."]}